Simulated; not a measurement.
{"formula": "Hf2TaGe6", "space_group": "C222", "property": "relaxed structure and formation energy", "method": {"name": "r²SCAN", "program": "dft", "known_error": "On alloys and other crystals with few anions or none in our tests, it missed measured formation enthalpies by 0.05 eV per atom and volumes by 1.5% on average. Its competing phases and elements may have used any of our builds. Put on one zero, their energies agreed within 0.13 meV per atom in nine of ten, but about one magnetic run in fifty ended in another state."}, "notes": ["A learned potential took the relaxation's first steps, and DFT finished it. No distortion of lower symmetry was looked for, except any that an order of spins or orbitals brings, so the crystal may be unstable against one.", "The values with spin–orbit coupling rest on a further run, with no atom moved. All the others leave it out.", "The hull is built from a list of measured and predicted phases of these elements, in the same method. Most of those were relaxed by a learned potential and then loosely by DFT, which in a few left the potential's cell as it was.", "In our tests the cohesive energies of 22 transition metals missed by 0.4 eV per atom on average, and a compound carries its elements' errors in proportion.", "The states at the Fermi level are averaged over about 0.1 eV.", "A label such as Ge1 counts that element's sites, in the structure's order.", "The formation energy is relative to hcp Hf, bcc Ta and diamond Ge.", "Our list of phases has no other structure of this formula, so none was compared."], "structure": {"cell": {"a": 5.039, "b": 8.766, "c": 6.92}, "sites": [["Hf", "4k", 0.25, 0.25, 0.6662], ["Ta", "2a", 0, 0, 0], ["Ge", "4g", 0, 0.334, 0], ["Ge", "8l", 0.244, 0.4193, 0.3295]], "relaxed_in": "r²SCAN", "before_relaxation": {"source": "a calculated one from the Alexandria database", "space_group": "C222", "cell": {"a": 5.07, "b": 8.811, "c": 6.98}, "sites": [["Hf", "4k", 0.25, 0.25, 0.6659], ["Ta", "2a", 0, 0, 0], ["Ge", "4g", 0, 0.3336, 0], ["Ge", "8l", 0.2455, 0.4188, 0.3299]]}}, "values": {"formation_energy_eV_per_atom": -0.354, "energy_above_hull_meV_per_atom": 56, "cohesive_energy_eV_per_atom": 5.24, "band_gap_eV": 0.0, "states_at_fermi_level_per_eV_per_atom": 0.26, "unenhanced_sommerfeld_coefficient_mJ_per_K2_per_mol_of_atoms": 0.62, "density_g_per_cm3": 10.58, "volume_Å3_per_atom": 16.98, "magnetic_order": "none", "formation_energy_with_spin_orbit_eV_per_atom": -0.355, "band_gap_with_spin_orbit_eV": 0.0, "states_at_fermi_level_with_spin_orbit_per_eV_per_atom": 0.26, "dimensions_of_bonding": 3, "is_polar": false, "nearest_neighbours_Å": {"Ge–Ge": 2.7, "Ta–Ge": 2.71, "Hf–Ge": 2.73}, "neighbours": {"Hf": "10 Ge at 2.73 to 2.95 Å, 2 Hf at 3.41 Å and 2 Ta at 3.42 Å", "Ta": "10 Ge (4 at 2.71, 4 at 2.91 and 2 at 2.93 Å) and 4 Hf at 3.42 Å", "Ge1": "5 Ge (2 at 2.70, 1 at 2.91 and 2 at 2.92 Å), 2 Hf at 2.73 Å and 3 Ta (2 at 2.91 and 1 at 2.93 Å)", "Ge2": "5 Ge at 2.70 to 2.97 Å, 1 Ta at 2.71 Å and 4 Hf (1 at 2.76, 2 at 2.90 and 1 at 2.95 Å)"}, "lowest_mixture_of_other_formulas": [{"formula": "Hf4TaGe4", "space_group": "Pnma", "share_of_atoms": 0.4, "formation_energy_eV_per_atom": -0.731, "structure_is_by_analogy": true}, {"formula": "Ge", "share_of_atoms": 0.4}, {"formula": "Hf2Ta3Ge4", "space_group": "P2_1/c", "share_of_atoms": 0.2, "formation_energy_eV_per_atom": -0.59, "structure_is_from": "Alexandria"}], "energy_above_that_mixture_meV_per_atom": 56}, "notes_on_the_results": {"notes": ["The relaxed crystal is itself among the listed phases, one from Alexandria.", "No lower state came from starting with parallel or opposed spins."]}, "run_times": {"relaxation_and_ground_state": ["The learned potential PET-MAD, first guess at the structure, which DFT may not use (9 atoms): 9 s on 4 vCPUs (AMD EPYC).", "r²SCAN single point, 9 runs (9 atoms): from 14 s (245 k-points, light settings) to 31 s (600 k-points) on 4 vCPUs (AMD EPYC), summing to 3.0 min.", "r²SCAN single point, 4 runs (18 atoms, spin-polarised, light settings): from 18 s (120 k-points) to 31 s (128 k-points) on 16 vCPUs (AMD EPYC), summing to 93 s.", "r²SCAN relaxation, 2 runs (9 atoms): 13 s (240 k-points, 6 steps) and 19 s (600 k-points, 4 steps) on 16 vCPUs (AMD EPYC).", "r²SCAN single point with band energies (9 atoms, 320 k-points, bands at 262 k-points): 14 s on 16 vCPUs (AMD EPYC).", "r²SCAN single point with density of states (9 atoms, 180 k-points, 1,440-point k-mesh for the density of states): 20 s on 16 vCPUs (AMD EPYC).", "r²SCAN+SOC single point with density of states (9 atoms, 180 k-points, 1,440-point k-mesh for the density of states): 47 s on 16 vCPUs (AMD EPYC).", "Together these used 67 vCPU-minutes."]}}